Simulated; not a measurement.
{"material": "amorphous SiO₂/largely crystalline HfO₂ with an oxide layer of 75% La and 25% Sm", "family": "dipole layers between amorphous silica and largely crystalline hafnia", "design": {"dopant": "La", "codopant": "Sm", "share": 25}, "added_cations_1e14_per_cm2": {"La": 5.44, "Sm": 1.81}, "method": "Learned potentials made this structure. NEP89 quenched the two films, and PET-MAD relaxed them, and then, with every mass set to 25 u, melted the middle of the stack at 5000 K, held it at 3200 K for 4.5 ps, cooled it to 1400 K in 9 ps and then to 100 K, and relaxed it. r²SCAN in our DFT code at 500 eV (PAW, Γ point, dipole correction) then relaxed it for up to 12 steps, towards 0.12 eV/Å. Atoms tagged 0 stayed where the potentials put them, and those tagged 2 moved as one body. The undoped stacks' and crystalline oxides' values were calculated beforehand in our DFT code, with the same PAW files. A threshold shift is the vacuum step of a blank, which is the same stack with a layer of HfO₂, less this stack's. The learned potential is poor for open 4f shells, so it melted Y in place of Sm, and only the DFT relaxation tells the two apart. There Sm is trivalent, with its 4f electrons held in the core, so their levels are left out of the gap.", "check_against_measurements": "This method missed its check: for six elements, differences between mean shifts were 0.32 V off, where 0.25 was allowed and predicting no change gives 0.44. That supports a large change's direction, and not its size. The other quantities are unchecked. No measured shift was compared for Sm.", "limits": "There is no silicon channel, gate metal or fixed charge, and the layer was put at the interface by hand. The potentials have no explicit long-range electrostatics. PET-MAD's energies favour large dipoles more than r²SCAN's do, so it probably exaggerates differences between layers. The slab's free faces can set its gap. The melt's height is fixed by an assumed volume for each oxide, which the added thickness mostly repeats.", "note": "This is one small glass. Its step scatters from glass to glass by 0.6 to 1.2 V, depending on the layer, so only the mean of many is a prediction. A state's shares are as our DFT code divides it among the atoms, and another division would give other shares.", "caution": "Some of these results are doubtful; see the notes after them.", "zero_of_the_shifts": "The blank only adds HfO₂ to HfO₂, which should shift nothing, yet its vacuum step lies 0.26 ± 0.05 V from that of the stack with no layer, for an unknown cause. So the zero of these shifts is unsure by about that much, and those from the blank were mostly more negative than the measured ones.", "threshold_shift_of_all_cells_V": {"mean": -0.629, "standard_error": 0.072, "cells": 127, "mean_from_the_stack_with_no_layer": -0.373}, "r2SCAN": {"vacuum_step_hafnia_less_silica_eV": 0.265, "slab_gap_eV": 3.791, "highest_filled_state_shares": {"O": 0.95, "Si": 0.0, "Hf": 0.05, "Sm": 0.0, "La": 0.0}, "lowest_empty_state_shares": {"O": 0.35, "Si": 0.0, "Hf": 0.32, "Sm": 0.01, "La": 0.32}, "threshold_shift_V": -2.095, "largest_force_left_eV_per_angstrom": 0.094, "dopants": {"La": {"effective_coordination_number": 5.64, "oxygen_bond_angstrom": 2.444, "share_of_its_oxygens_on_Si": 0.54, "share_of_its_oxygens_on_Hf": 0.5}, "Sm": {"effective_coordination_number": 5.26, "oxygen_bond_angstrom": 2.32, "share_of_its_oxygens_on_Si": 0.67, "share_of_its_oxygens_on_Hf": 0.33}}, "Si_O_Si_bridges": 39, "oxygens_on_one_Si": 18, "O_O_bonds": 0}, "structure_from_the_learned_potentials": {"cell_angstrom": [10.5, 10.5, 29.0], "elements": "O O Si O O Si O O O O Si Si O Si O O Si Si Si O Si O O O Si Si O O O O Si Si O O O O Si O O O O O Si O Si Si O Si O O O O Si O O O O O O O O Si O Si Si Si O O Si O O O O O Hf O O O O O O Hf Hf Hf Hf O Hf Hf O O O O O O O Hf O Hf O O O O O O Hf O Hf Hf O O Hf O Hf O O O O O Hf Hf Hf O O Hf O O O Hf O O O Hf Hf O O Hf O O O O Hf Hf O O O Sm Sm O La O O La O O La La La O O O O La O O", "tags": "10011100110111100111001010010100011010000001010000110001011001111111010121122121211112211111222221211221122211222122111111112222111221221211222211111111111111111111", "positions_angstrom": [[0.898, 6.804, 9.624], [4.109, 6.675, 7.173], [1.584, 4.051, 7.697], [8.248, 10.216, 12.101], [7.818, 5.578, 10.533], [1.244, 5.435, 10.417], [2.352, 7.379, 5.42], [8.678, 5.124, 7.314], [4.355, 2.297, 9.509], [8.754, 3.469, 9.405], [1.629, 8.667, 6.141], [8.712, 3.673, 13.732], [5.593, 5.753, 16.747], [1.606, 8.215, 9.367], [6.808, 1.296, 10.473], [1.655, 8.47, 7.767], [7.398, 9.168, 8.23], [3.8, 9.183, 11.143], [0.602, 0.467, 10.392], [2.168, 5.579, 11.716], [3.836, 0.393, 5.998], [2.869, 3.189, 7.229], [9.01, 2.161, 14.307], [0.127, 3.354, 7.532], [8.023, 1.063, 17.569], [7.943, 5.652, 5.95], [7.91, 9.407, 5.13], [9.538, 0.887, 10.019], [6.96, 10.434, 7.309], [3.046, 8.135, 10.134], [5.672, 6.67, 7.593], [6.789, 10.482, 5.689], [5.194, 10.15, 5.448], [0.715, 9.381, 10.054], [5.19, 8.835, 11.899], [5.534, 3.272, 6.355], [9.202, 7.649, 15.065], [0.074, 8.82, 5.653], [6.182, 8.06, 8.289], [6.534, 6.389, 6.262], [7.602, 4.289, 5.077], [2.514, 9.981, 5.746], [3.943, 3.288, 5.999], [4.048, 10.425, 10.132], [9.007, 8.393, 5.855], [8.114, 0.346, 10.63], [3.984, 0.674, 7.604], [2.973, 6.073, 6.167], [8.116, 2.613, 6.98], [3.692, 1.853, 5.245], [10.314, 4.949, 10.976], [1.793, 4.365, 9.304], [9.042, 3.619, 7.828], [3.614, 4.779, 5.345], [7.008, 1.477, 5.044], [1.355, 4.886, 16.463], [8.846, 6.849, 5.303], [0.122, 7.141, 15.724], [5.435, 6.172, 11.166], [8.65, 8.45, 7.454], [5.913, 5.393, 8.561], [3.445, 1.017, 9.099], [1.827, 1.148, 9.454], [8.878, 4.326, 10.769], [5.456, 2.163, 10.717], [6.228, 5.242, 10.158], [10.006, 4.482, 14.28], [5.99, 3.725, 10.691], [7.038, 2.917, 5.814], [7.736, 9.482, 9.76], [1.665, 5.462, 6.919], [4.61, 2.002, 12.086], [0.459, 5.984, 23.949], [5.437, 9.084, 16.084], [3.325, 0.638, 19.442], [8.099, 7.726, 21.941], [5.378, 0.73, 22.136], [9.476, 4.451, 17.975], [8.143, 2.474, 23.895], [1.496, 5.865, 19.308], [0.453, 2.484, 23.954], [4.413, 8.826, 14.049], [0.198, 5.932, 17.745], [2.64, 4.124, 19.81], [5.136, 6.248, 18.555], [0.452, 9.487, 23.956], [6.851, 4.225, 23.522], [2.681, 7.86, 19.824], [9.534, 9.344, 20.401], [2.236, 3.255, 13.903], [8.966, 9.252, 15.497], [9.162, 7.617, 13.46], [8.099, 4.223, 21.937], [8.143, 9.471, 23.901], [5.378, 4.23, 22.132], [1.601, 7.736, 23.527], [0.128, 0.732, 22.138], [5.443, 2.956, 18.526], [2.849, 7.741, 21.94], [4.193, 2.555, 20.225], [3.989, 6.103, 20.328], [8.099, 0.722, 21.942], [5.378, 7.733, 22.134], [8.073, 10.082, 18.328], [4.886, 0.691, 16.469], [0.126, 7.735, 22.14], [4.263, 2.481, 22.421], [6.849, 7.726, 23.525], [7.878, 7.042, 15.841], [5.134, 2.618, 16.607], [1.599, 0.735, 23.53], [8.148, 5.97, 23.895], [9.514, 2.48, 22.424], [6.778, 7.679, 18.556], [5.702, 2.478, 23.949], [2.894, 9.486, 23.9], [2.858, 7.988, 14.884], [1.836, 2.292, 19.338], [8.396, 4.118, 19.65], [8.498, 7.838, 19.702], [6.147, 5.834, 14.939], [4.084, 0.242, 14.629], [5.134, 0.864, 18.562], [7.26, 8.86, 16.822], [2.85, 4.233, 21.936], [2.9, 5.985, 23.89], [2.897, 2.488, 23.898], [9.516, 5.979, 22.423], [1.037, 0.488, 14.856], [3.61, 7.548, 18.138], [3.949, 4.408, 18.384], [9.512, 9.482, 22.427], [6.848, 0.725, 23.527], [3.983, 9.399, 20.307], [5.706, 5.979, 23.946], [4.266, 5.982, 22.418], [9.106, 5.973, 20.238], [0.128, 4.23, 22.138], [1.704, 9.569, 19.132], [9.486, 2.618, 20.338], [1.604, 4.233, 23.525], [4.262, 9.482, 22.425], [5.701, 9.478, 23.953], [2.849, 0.739, 21.943], [7.32, 4.406, 14.168], [2.583, 1.191, 13.27], [9.635, 0.18, 13.761], [9.741, 7.674, 18.175], [4.04, 4.376, 12.332], [9.589, 1.376, 17.234], [7.034, 0.566, 16.364], [10.39, 0.714, 19.469], [7.473, 2.343, 18.444], [0.734, 0.777, 11.973], [1.673, 5.746, 14.347], [1.709, 9.275, 16.442], [0.477, 2.811, 15.82], [6.473, 4.644, 19.257], [3.005, 0.453, 17.326], [8.56, 3.476, 12.091], [6.084, 7.594, 13.928], [7.286, 7.802, 11.949], [2.967, 9.521, 12.497], [4.331, 5.481, 14.183]]}, "structure_after_r2SCAN": {"cell_angstrom": [10.5, 10.5, 29.0], "elements": "O O Si O O Si O O O O Si Si O Si O O Si Si Si O Si O O O Si Si O O O O Si Si O O O O Si O O O O O Si O Si Si O Si O O O O Si O O O O O O O O Si O Si Si Si O O Si O O O O O Hf O O O O O O Hf Hf Hf Hf O Hf Hf O O O O O O O Hf O Hf O O O O O O Hf O Hf Hf O O Hf O Hf O O O O O Hf Hf Hf O O Hf O O O Hf O O O Hf Hf O O Hf O O O O Hf Hf O O O Sm Sm O La O O La O O La La La O O O O La O O", "tags": "10011100110111100111001010010100011010000001010000110001011001111111010121122121211112211111222221211221122211222122111111112222111221221211222211111111111111111111", "positions_angstrom": [[0.974, 6.849, 9.66], [4.109, 6.675, 7.173], [1.584, 4.051, 7.697], [8.248, 10.403, 12.013], [7.928, 5.655, 10.454], [1.348, 5.461, 10.408], [2.352, 7.379, 5.42], [8.678, 5.124, 7.314], [4.392, 2.382, 9.435], [8.787, 3.491, 9.402], [1.629, 8.667, 6.141], [8.847, 3.869, 13.67], [5.843, 5.795, 16.678], [1.672, 8.256, 9.368], [6.848, 1.384, 10.266], [1.655, 8.47, 7.767], [7.398, 9.168, 8.23], [3.859, 9.23, 11.094], [0.632, 0.542, 10.296], [2.33, 5.6, 11.656], [3.836, 0.393, 5.998], [2.869, 3.189, 7.229], [9.091, 2.405, 14.343], [0.127, 3.354, 7.532], [8.129, 1.296, 17.384], [7.943, 5.652, 5.95], [7.91, 9.407, 5.13], [9.573, 0.915, 9.87], [6.96, 10.434, 7.309], [3.155, 8.191, 10.041], [5.672, 6.67, 7.593], [6.789, 10.482, 5.689], [5.194, 10.15, 5.448], [0.797, 9.444, 10.038], [5.288, 8.95, 11.784], [5.534, 3.272, 6.355], [9.353, 7.859, 14.986], [0.074, 8.82, 5.653], [6.182, 8.06, 8.289], [6.534, 6.389, 6.262], [7.602, 4.289, 5.077], [2.514, 9.981, 5.746], [3.943, 3.288, 5.999], [3.988, 10.554, 10.166], [9.007, 8.393, 5.855], [8.143, 0.447, 10.518], [3.984, 0.674, 7.604], [2.973, 6.073, 6.167], [8.116, 2.613, 6.98], [3.692, 1.853, 5.245], [10.415, 4.97, 10.952], [1.837, 4.384, 9.279], [9.042, 3.619, 7.828], [3.614, 4.779, 5.345], [7.008, 1.477, 5.044], [1.471, 5.076, 16.384], [8.846, 6.849, 5.303], [0.257, 7.303, 15.618], [5.573, 6.277, 11.15], [8.65, 8.45, 7.454], [5.913, 5.393, 8.561], [3.45, 1.109, 9.073], [1.824, 1.252, 9.348], [8.964, 4.39, 10.732], [5.527, 2.264, 10.614], [6.324, 5.322, 10.14], [10.161, 4.688, 14.13], [6.086, 3.806, 10.647], [7.038, 2.917, 5.814], [7.769, 9.522, 9.734], [1.665, 5.462, 6.919], [4.745, 2.101, 12.008], [0.529, 6.16, 23.746], [5.609, 9.226, 15.968], [3.454, 0.84, 19.23], [8.169, 7.902, 21.737], [5.449, 0.906, 21.932], [9.564, 4.625, 17.773], [8.214, 2.65, 23.691], [1.571, 6.076, 19.149], [0.524, 2.661, 23.751], [4.542, 8.912, 13.969], [0.253, 6.131, 17.609], [2.72, 4.304, 19.603], [5.232, 6.45, 18.396], [0.522, 9.663, 23.752], [6.921, 4.401, 23.318], [2.77, 8.038, 19.628], [9.631, 9.491, 20.205], [2.467, 3.467, 13.817], [9.174, 9.427, 15.509], [9.317, 7.931, 13.381], [8.169, 4.399, 21.733], [8.214, 9.647, 23.697], [5.448, 4.406, 21.928], [1.671, 7.912, 23.323], [0.199, 0.908, 21.935], [5.516, 3.192, 18.278], [2.919, 7.918, 21.736], [4.271, 2.756, 20.002], [4.079, 6.29, 20.131], [8.169, 0.898, 21.739], [5.448, 7.909, 21.93], [8.157, 10.358, 18.209], [5.025, 0.849, 16.29], [0.197, 7.911, 21.936], [4.333, 2.657, 22.218], [6.92, 7.902, 23.321], [8.027, 7.23, 15.726], [5.209, 2.784, 16.361], [1.669, 0.911, 23.326], [8.218, 6.146, 23.692], [9.584, 2.656, 22.22], [6.838, 7.898, 18.429], [5.772, 2.654, 23.746], [2.965, 9.663, 23.696], [2.98, 8.135, 14.855], [1.924, 2.482, 19.09], [8.46, 4.295, 19.453], [8.557, 7.997, 19.568], [6.349, 6.055, 14.882], [4.263, 0.337, 14.452], [5.266, 1.092, 18.37], [7.416, 9.064, 16.749], [2.92, 4.409, 21.732], [2.97, 6.161, 23.687], [2.967, 2.664, 23.694], [9.586, 6.155, 22.219], [1.165, 0.71, 14.773], [3.699, 7.716, 17.933], [4.019, 4.621, 18.178], [9.582, 9.658, 22.223], [6.918, 0.901, 23.323], [4.065, 9.588, 20.089], [5.776, 6.155, 23.742], [4.337, 6.158, 22.214], [9.208, 6.138, 20.035], [0.198, 4.406, 21.934], [1.783, 9.711, 18.893], [9.539, 2.791, 20.134], [1.674, 4.409, 23.321], [4.332, 9.658, 22.221], [5.771, 9.654, 23.749], [2.92, 0.915, 21.739], [7.458, 4.656, 14.027], [2.685, 1.319, 13.131], [9.661, 0.357, 13.732], [9.719, 7.853, 17.974], [4.243, 4.471, 12.418], [9.707, 1.574, 17.086], [7.181, 0.754, 16.163], [10.475, 0.882, 19.311], [7.553, 2.606, 18.181], [0.759, 0.905, 11.857], [1.847, 5.95, 14.279], [1.789, 9.449, 16.349], [0.618, 3.01, 15.772], [6.536, 4.833, 19.132], [3.15, 0.622, 17.144], [8.642, 3.547, 12.052], [6.298, 7.806, 13.832], [7.419, 7.942, 11.872], [3.012, 9.474, 12.452], [4.504, 5.81, 14.13]]}, "notes_on_the_results": {"known_limit": "Where our DFT code holds a lanthanide's 4f shell in the core, it uses pslibrary's PAW files with an added f projector. That projector was set by agreement with VASP, so a repeat in VASP isn't wholly independent. "}, "run_times": ["melt and quench of 2 cells with the learned potential PET-MAD, 64 runs (164 atoms): 2,258 to 6,462 s each on 4 vCPUs (AMD EPYC, Intel Xeon).", "r²SCAN relaxation in our DFT code, 128 runs (164 atoms): 135 to 974 s each on 16 vCPUs (AMD EPYC, Intel Xeon).", "HSE06 single point in our DFT code, 4 runs (164 atoms): 419 to 680 s each on 16 vCPUs (AMD EPYC, Intel Xeon)."]}